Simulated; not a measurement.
{"formula": "Gd2CBr", "space_group": "P6_3/mmc", "property": "surface energy and work function", "of": {"face": "(1 0 -1 0)", "termination": "Br (out of Gd2Br), with 2 Gd (out of Gd2Br) at 1.08 Å and 2 C at 2.16 Å beneath it as cut"}, "method": {"name": "r²SCAN on a slab", "program": "dft", "known_error": "In our r²SCAN tests on four faces of Fe and Ni, work functions were 0.25 to 1.0 eV too low, and Fe's mean surface energy matched measurement; other magnets' are untested."}, "notes": ["The slab was started in the crystal's magnetic order, and no other was tried at the face.", "The surface stress is rough: in our test on one face of a metal, it went from 0.8 to 1.9 N/m with the mesh and the thickness.", "The moments are sizes, for each element's outermost atoms, however deep those lie. Each is within a sphere whose radius is about 0.4 of its atom's shortest bond, so a change in that bond at the face changes the value by that alone.", "The cut isn't flat, but goes round some atoms.", "The cut breaks 7.5 Gd–Br (3.14 Å), 7.5 Gd–C (2.51 Å) and 7.5 Gd–Gd (3.36 Å) bonds per nm², for the two new faces together.", "The slab is bare and stoichiometric. A learned potential (PET-OMat, with Tb for Gd) chose its cut and starting positions, from which r²SCAN relaxed it. A reconstruction may have been missed, and no other thickness was tried.", "The remaining notes are on the crystal's structure and ground state.", "r²SCAN can choose the wrong magnetic order in a metal."], "structure": {"cell": {"a": 3.733, "c": 14.295}, "sites": [["Gd", "4f", "1/3", "2/3", 0.5899], ["C", "2a", 0, 0, 0], ["Br", "2c", "1/3", "2/3", 0.25]], "relaxed_in": "r²SCAN", "starting_structure": "a calculated one from the Materials Project", "slab": {"atoms": 32, "thickness_A": 12.9, "surface_cell": {"a": 3.73, "b": 14.3, "gamma": 90.0}}}, "values": {"surface_energy_J_per_m2": 1.02, "work_function_eV": 2.44, "tensile_surface_stress_averaged_over_directions_N_per_m": 0.6, "outer_atoms_move_out_from_slab_middle_A": {"Br": 0.15}, "moment_within_spheres_of_topmost_atoms_μB": {"Gd": 7.0}, "their_moment_within_spheres_in_the_crystal_μB": {"Gd": 7.05}}, "ground_state": {"method": "r²SCAN", "program": "dft", "energy_above_hull_meV_per_atom": 0, "magnetic_order": "ferromagnetic"}, "run_times": {"this_property": ["The learned potential PET-OMat, first guess at the structure, which DFT may not use (8 atoms): 7 s on 4 vCPUs (AMD EPYC).", "The learned potential PET-OMat, screening and relaxations of candidate slabs, 3 runs (at most 96 atoms): from 49 s (1 face) to 3.1 min (13 faces) on 16 vCPUs (AMD EPYC), summing to 4.9 min.", "r²SCAN relaxation in a fixed cell, 4 runs (spin-polarised, cell with vacuum, 6 steps): from 9 s (8 atoms, 100 k-points) to 2.5 min (32 atoms, 30 k-points) on 16 vCPUs, summing to 6.8 min.", "r²SCAN single point (8 atoms, 225 k-points, spin-polarised, cell with vacuum): 73 s on 4 vCPUs (Intel Xeon).", "r²SCAN single point, 7 runs (spin-polarised): from 21 s (8 atoms, 1,125 k-points) to 8.7 min (32 atoms, 60 k-points, cell with vacuum) on 16 vCPUs, summing to 18 min.", "Together these used 7.9 vCPU-hours.", "These runs were for 4 cuts of its faces together."]}}